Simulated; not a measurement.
{"title": "The residual resistivity of NiSi (MnP type) with Ti on sites of Ni, 3.1 for each 100 of all its sites, which is 6% of its Ni sites", "composition, at.%": {"Ni": 46.9, "Si": 50.0, "Ti": 3.1}, "the perfect crystal": "NiSi (MnP type), Pnma (62)", "series": ["The residual resistivity of NiSi (MnP type) with Ti on sites of Ni", "The residual resistivity of NiSi (MnP type) with defects, about 3 for each 100 of all the crystal's sites", "The residual resistivity of silicides with Ti on sites of the other element, about 3 for each 100 of all the crystal's sites"], "method": "The Kubo–Greenwood formula, summed by our own script on the levels and velocities of plane-wave PAW DFT in VASP 6.6.1, in r²SCAN, PBEsol and LDA, all on structures that PBEsol relaxed at 400 eV on 2×2×2 k-points. Each method has one self-consistent run on each cell, on 8 other inequivalent k-points, at 400 eV, with a Gaussian smearing of 0.1 eV and the PBE PAW datasets Si, Ti_pv and Ni. These cells have no spin, since PBEsol, begun with parallel moments, had kept none over 0.15 μB by the end of its relaxation, though its iterations can lose weak ones. A periodic cell conducts perfectly by itself, so each one's conductivity, as a mean over directions, was summed with an added scattering rate η of 0.1 to 0.5 eV (a Lorentzian's half width), and fitted to 1/(ρ + aη) + cη. The result is the cells' mean ρ, and the extrapolation is our own. The atoms are at rest, so it leaves out phonons, as well as grain boundaries, surfaces, spin–orbit coupling and localisation beyond the cell.", "structures found by": "Three supercells of different shapes each had 96 Ni and 96 Si sites. In each, 6 random Ni atoms were replaced by Ti. Each cell was shaken and relaxed on the learned potential PET-MAD, and PBEsol then relaxed its atoms and its cell. The disorder is frozen in, and wasn't annealed. We didn't calculate whether the crystal would hold so much, or would hold it in this form, so a real film may instead have other defects, clusters or a second phase.", "our tests": "We compared about 680 of our results with about 3 defects for each 100 sites, in PBEsol, with the dilute limit by another method and program, which they needn't match exactly. In hosts with ample carriers, about 530 defects with no spin gave a median of 0.99 times that limit, with four fifths between 0.78 and 1.22 times, and all between 0.3 and 2.5. Another 70 weak scatterers, whose limit is under 5 µΩ·cm, gave 0.8 to 2.3 times, and 34 that were run with spin 0.2 to 1.9. In semimetals and other hosts with few carriers, 46 gave 0.1 to 3.3 times. That leaves out the cases that we call unresolved and ten whose guests lay in another place, and no larger amount was compared. The functionals share these errors, so their spread is no bound on them.", "lab check": "This method narrowly passed its lab check on crystals. r²SCAN (or PBEsol, for three with moments) was off by a factor of 1.32 on average, where our limit for passing is 1.35, against the measured residual resistivities of 21 crystals with 2 to 26% of vacancies or solutes. It gave 0.6 to 1.3 times the measured value, but 3.5 times for one nitride whose perfect crystal is unstable. It put in the right order all ten pairs that differ only in amount, and whose measured values differ by over 20%. None had interstitials or exchanged atoms, and none was of NiAl, TiN, Ru, Mo, Rh or Ir.", "results": {"r²SCAN": {"the residual resistivity, in µΩ·cm": 109, "the same from each cell alone, µΩ·cm": [113, 81.4, 132], "the same from η of 0.2 to 0.6 eV, µΩ·cm": 113, "the same for the perfect crystal, which should give zero, µΩ·cm": 0.9, "states at the Fermi level, per eV and atom": 0.32, "the perfect crystal's states there": 0.26}, "PBEsol": {"the residual resistivity, in µΩ·cm": 110, "the same from each cell alone, µΩ·cm": [111, 85.3, 134], "the same from η of 0.2 to 0.6 eV, µΩ·cm": 114, "the same for the perfect crystal, which should give zero, µΩ·cm": 1.0, "states at the Fermi level, per eV and atom": 0.35, "the perfect crystal's states there": 0.27}, "LDA": {"the residual resistivity, in µΩ·cm": 110, "the same from each cell alone, µΩ·cm": [110, 85.6, 134], "the same from η of 0.2 to 0.6 eV, µΩ·cm": 113, "the same for the perfect crystal, which should give zero, µΩ·cm": 0.9, "states at the Fermi level, per eV and atom": 0.35, "the perfect crystal's states there": 0.27}}, "the methods' range, as % of their mean": 1, "the resistivity over the number of defects for each 100 of all the sites, µΩ·cm": {"r²SCAN": 35, "PBEsol": 35, "LDA": 35}, "each element's rough share of the states at the Fermi level within the atoms' spheres, in r²SCAN, %": {"Ni": 69, "Si": 17, "Ti": 14}, "the relaxed cells, in PBEsol": {"density, g/cm³": 5.92, "the perfect crystal's density, g/cm³": 6.09, "swelling over the perfect crystal with as many sites, % by volume (unsure by 0.5 points or more)": 2.1, "the largest principal strain of any cell against the perfect crystal, at equal volumes, % (unsure by up to 2 points)": 1.3, "rms move of the atoms from their sites, Å": 0.11, "shortest and typical distance from an atom of the first element to the nearest of the second, Å": {"Ti–Ti": [2.62, 4.19], "Ti–Ni": [2.53, 2.61], "Ti–Si": [2.4, 2.43], "Ni–Ni": [2.52, 2.64], "Ni–Si": [2.21, 2.27], "Si–Si": [2.35, 2.62]}}, "the first cell": {"vectors, Å": [[-0.008, 6.583, -11.318], [-10.406, -6.568, -5.658], [-10.402, 6.573, 5.645]], "atoms, Å": [["Si", -14.65, 0.83, -5.19], ["Si", -13.94, 2.47, -2.38], ["Si", -11.3, 2.44, -0.51], ["Si", -12.06, 0.81, -3.32], ["Si", -14.67, 0.82, 0.38], ["Si", -13.81, 8.92, -8.14], ["Si", -11.39, 9.08, -6.12], ["Si", -12.06, 7.38, -8.96], ["Si", -14.68, 4.14, -10.87], ["Si", -14.02, 5.78, -8.05], ["Si", -11.36, 5.77, -6.08], ["Si", -12.12, 4.16, -8.93], ["Si", -14.67, 4.11, -5.17], ["Si", -13.89, 5.71, -2.35], ["Si", -11.3, 5.76, -0.49], ["Si", -12.04, 4.09, -3.26], ["Si", -14.67, 4.11, 0.46], ["Si", -3.41, -0.68, -2.45], ["Si", -11.35, 12.33, -6.17], ["Si", -12.05, 4.09, 2.29], ["Si", -14.58, 7.43, -5.11], ["Si", -3.46, 2.47, -7.98], ["Si", -11.34, 9.04, -0.43], ["Si", -12.07, 7.43, -3.28], ["Si", -9.46, -2.43, -5.25], ["Si", -8.75, -0.86, -2.4], ["Si", -6.18, 5.67, -11.7], ["Si", -7.0, -2.44, -3.47], ["Si", -9.69, 0.75, -10.81], ["Si", -8.74, 2.53, -7.83], ["Si", -6.06, 2.46, -6.23], ["Si", -6.81, 0.86, -8.81], ["Si", -9.64, 0.7, -5.26], ["Si", -8.73, 2.45, -2.33], ["Si", -6.13, 2.41, -0.49], ["Si", -6.88, 0.82, -3.21], ["Si", -9.45, 0.78, 0.44], ["Si", -8.76, 8.99, -8.13], ["Si", -6.02, 9.16, -6.08], ["Si", -6.91, 7.36, -9.03], ["Si", -9.61, 4.19, -11.01], ["Si", -8.82, 5.79, -8.13], ["Si", -6.0, 5.6, -5.99], ["Si", -6.81, 4.16, -8.8], ["Si", -9.6, 4.29, -5.24], ["Si", -8.72, 5.78, -2.33], ["Si", -6.18, 5.78, -0.47], ["Si", -6.84, 4.06, -3.18], ["Si", -9.45, 4.12, 0.45], ["Si", -8.73, 5.7, 3.29], ["Si", -16.59, 5.75, -11.84], ["Si", -6.87, 4.1, 2.33], ["Si", -9.54, 7.43, -5.1], ["Si", -8.75, 9.13, -2.46], ["Si", -16.43, 2.33, -6.06], ["Si", -6.89, 7.39, -3.34], ["Si", -9.46, 7.44, 0.43], ["Si", -19.13, 2.48, -2.39], ["Si", -16.55, 2.46, -0.51], ["Si", -17.29, 0.8, -3.27], ["Si", -9.47, 10.65, -5.26], ["Si", -19.15, 5.76, -8.15], ["Si", -16.32, 5.9, -6.05], ["Si", -17.27, 4.15, -8.96], ["Si", -4.24, 0.81, -5.25], ["Si", -3.61, 2.42, -2.37], ["Si", -11.34, -4.11, -6.14], ["Si", -1.64, 0.83, -3.29], ["Si", -4.26, 0.8, 0.46], ["Si", -13.99, 2.46, -13.71], ["Si", -11.39, 2.49, -11.79], ["Si", -12.06, 0.83, -14.61], ["Si", -4.23, 4.18, -10.85], ["Si", -3.51, 5.79, -8.03], ["Si", -11.39, -0.81, -11.73], ["Si", -1.66, 4.17, -8.9], ["Si", -4.23, 4.09, -5.17], ["Si", -13.92, -0.83, -7.99], ["Si", -11.4, -0.85, -6.16], ["Si", -12.13, -2.5, -8.92], ["Si", -14.7, -2.49, -5.19], ["Si", -13.94, -0.8, -2.41], ["Si", -11.39, 5.76, -11.83], ["Si", -12.14, -2.49, -3.3], ["Si", -14.66, 0.84, -10.82], ["Si", -13.96, 2.49, -8.01], ["Si", -11.37, 2.5, -6.16], ["Si", -12.12, 0.88, -8.93], ["Si", -9.49, -5.77, -5.23], ["Si", -8.81, 2.47, -13.85], ["Si", -5.94, 2.57, -11.61], ["Si", -17.3, 7.42, -9.05], ["Si", -9.54, -2.4, -10.72], ["Si", -8.78, -0.81, -8.07], ["Si", -6.14, -0.79, -6.12], ["Si", -17.29, 4.17, -3.35], ["Ti", -5.07, 4.11, -13.28], ["Ti", -7.96, 2.5, -10.24], ["Ti", -7.96, 2.48, -4.75], ["Ti", -7.65, 7.35, -6.61], ["Ti", -18.04, 4.18, -6.55], ["Ti", -7.72, 0.92, -12.31], ["Ni", -15.57, 0.8, -1.8], ["Ni", -13.02, 2.49, -4.59], ["Ni", -10.44, 2.47, -3.95], ["Ni", -12.96, 0.83, -1.1], ["Ni", -15.52, 7.56, -7.44], ["Ni", -13.01, 2.43, 1.0], ["Ni", -10.43, 2.44, 1.7], ["Ni", -12.94, 7.34, -6.71], ["Ni", -15.56, 4.1, -7.37], ["Ni", -13.08, 5.78, -10.28], ["Ni", -10.51, 5.76, -9.6], ["Ni", -13.01, 4.17, -6.72], ["Ni", -15.59, 4.11, -1.77], ["Ni", -13.04, 5.73, -4.55], ["Ni", -10.49, 5.81, -3.81], ["Ni", -12.95, 4.09, -1.05], ["Ni", -13.0, 5.76, 1.01], ["Ni", -10.41, 5.77, 1.73], ["Ni", -12.95, 10.71, -6.83], ["Ni", -5.06, 0.79, -7.44], ["Ni", -13.05, 9.11, -4.57], ["Ni", -10.5, 9.1, -3.88], ["Ni", -12.91, 7.38, -1.07], ["Ni", -10.43, 4.11, -13.16], ["Ni", -7.89, -0.69, -4.62], ["Ni", -5.23, -0.77, -3.95], ["Ni", -7.77, 4.0, -12.49], ["Ni", -10.41, 0.83, -7.44], ["Ni", -5.18, 2.52, -9.45], ["Ni", -7.81, 0.74, -6.7], ["Ni", -10.36, 0.79, -1.8], ["Ni", -5.24, 2.42, -3.94], ["Ni", -7.76, 0.76, -1.02], ["Ni", -10.4, 7.42, -7.39], ["Ni", -7.85, 2.46, 1.0], ["Ni", -5.27, 2.44, 1.75], ["Ni", -10.42, 4.15, -7.44], ["Ni", -7.9, 5.59, -10.29], ["Ni", -5.23, 5.78, -9.49], ["Ni", -7.79, 4.33, -6.69], ["Ni", -10.33, 4.11, -1.76], ["Ni", -7.83, 5.62, -4.5], ["Ni", -5.21, 5.75, -3.84], ["Ni", -7.74, 4.1, -1.01], ["Ni", -10.4, 10.67, -7.48], ["Ni", -7.85, 5.78, 1.05], ["Ni", -15.65, -0.81, -3.92], ["Ni", -7.77, 10.56, -6.79], ["Ni", -10.35, 7.44, -1.78], ["Ni", -7.83, 9.09, -4.62], ["Ni", -15.65, 2.48, -9.54], ["Ni", -7.77, 7.53, -1.1], ["Ni", -10.34, 7.39, 3.87], ["Ni", -18.23, 2.43, -4.55], ["Ni", -15.64, 2.46, -3.87], ["Ni", -18.18, 0.82, -1.1], ["Ni", -10.38, 10.71, -1.71], ["Ni", -18.27, 5.73, -10.37], ["Ni", -15.67, 5.8, -9.61], ["Ni", -5.18, 0.67, -1.73], ["Ni", -2.67, 2.44, -4.59], ["Ni", -10.47, -4.1, -9.51], ["Ni", -2.54, 0.88, -1.05], ["Ni", -5.17, 7.38, -7.36], ["Ni", -13.06, -4.14, -4.61], ["Ni", -10.5, -4.07, -3.97], ["Ni", -12.99, 0.85, -12.38], ["Ni", -5.03, 4.12, -7.41], ["Ni", -2.62, 5.78, -10.26], ["Ni", -10.45, -0.83, -15.26], ["Ni", -2.52, 4.13, -6.69], ["Ni", -5.15, 4.13, -1.72], ["Ni", -13.09, -0.82, -10.21], ["Ni", -10.59, -0.83, -9.46], ["Ni", -13.0, -2.53, -6.72], ["Ni", -15.56, 4.17, -13.14], ["Ni", -13.08, -0.85, -4.62], ["Ni", -10.52, -0.9, -3.9], ["Ni", -13.01, 4.13, -12.41], ["Ni", -15.56, 0.77, -7.46], ["Ni", -13.05, 2.52, -10.24], ["Ni", -10.48, 2.53, -9.54], ["Ni", -12.98, 0.84, -6.72], ["Ni", -10.42, 0.82, -13.08], ["Ni", -7.9, -4.11, -4.74], ["Ni", -15.66, 2.42, 1.66], ["Ni", -10.38, -2.48, -7.44], ["Ni", -7.83, -0.63, -10.18], ["Ni", -15.58, 5.75, -3.85], ["Ni", -7.76, -2.42, -6.75]]}, "run_times": ["relaxations with the learned potential PET-MAD, and not DFT, 4 runs (192 atoms): 24 to 1,210 s each on 4 vCPUs (AMD EPYC, Intel Xeon).", "PBEsol test for moments, in VASP, 4 runs (192 atoms): 892 to 2,289 s each on 32 vCPUs (AMD EPYC).", "PBEsol relaxation, in VASP, 4 runs (192 atoms): 1,299 to 3,068 s each on 32 vCPUs (AMD EPYC, Intel Xeon).", "r²SCAN single point with optical matrix elements, in VASP, 6 runs (192 atoms): 1,381 to 3,327 s each on 32 vCPUs (AMD EPYC, Intel Xeon).", "PBEsol single point with optical matrix elements, in VASP, 6 runs (192 atoms): 1,241 to 1,924 s each on 32 vCPUs (AMD EPYC, Intel Xeon).", "LDA single point with optical matrix elements, in VASP, 6 runs (192 atoms): 884 to 2,382 s each on 32 vCPUs (AMD EPYC, Intel Xeon)."]}